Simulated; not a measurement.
{"defect": "interstitial O", "place": "1.9 Å from the electrode's outer plane at interface 1", "stack": "monoclinic HfO₂(010) between Pt(111) electrodes", "series": ["Interstitial O, in a stack of monoclinic HfO₂(010) between Pt(111) electrodes, by its depth", "Interstitial O at the interface, for monoclinic HfO₂ between electrodes, by the electrode", "Interstitials at interface 1, in a stack of monoclinic HfO₂(010) between Pt(111) electrodes, by the element"], "model": "The clean cell has 248 atoms and an area of 107 Å², with sides of 11.0 and 10.2 Å. It repeats the electrode and the oxide with no vacuum, so it's a shorted capacitor with two interfaces, whose outer planes of metal are 21.2 Å apart. The electrode is 5 atomic planes of fcc Pt(111). It's strained by +2.0% and −2.7% in the plane, to fit the oxide, which has r²SCAN's lattice. The oxide has its exact formula, with no further oxygen for the electrode. From interface 1 to 2, its planes of 8 cations have 8, 16, 16, 16, 16, 16, 16 and 8 O atoms before, between and after them. The learned potential PET-MAD annealed its faces from 2200 K, with springs that kept the electrode whole and the layers from mixing. r²SCAN took the lowest of 3 such stacks, tried 28 local disturbances on it (none of the last round lowered it by over 0.06 eV), and relaxed its atoms and period. It is one model, and a real interface has many structures.", "method": "Plane-wave PAW DFT, with waves that fade out about a cutoff of 510 eV and end at 561, a shifted 2×2×1 k-mesh and 0.2 eV of Gaussian smearing, extrapolated to none. The meta-GGA r²SCAN relaxed all the atoms. The screened hybrid HSE06, the meta-GGA LAK and the GGA PBEsol are single points on its structures. Each functional's last run had a search for lower electronic states, and a free spin unless a note says otherwise. A hybrid gives the oxide the widest gap of these, and is the least suited to the metal. The learned potential PET-MAD tried it in 14 voids of this region, and relaxed 29 more starts around the best. r²SCAN relaxed 5 of the resulting forms. Before r²SCAN's lowest form was chosen, another learned potential relaxed 64 distortions of the best so far, which gave no new form to try. The lattice is the clean stack's. Every formation energy includes r²SCAN's step to a 4×4×1 mesh, which is +0.03 eV. The oxide's band edges are its bulk's in the same functional, lined up by the potential at its inner atoms. The cell is neutral, so any charge on the defect comes from the electrodes, whose Fermi level sets it. Every value is for this cell's 9.4 × 10¹³ defects per cm², with no correction to a lone defect. Inside the oxide that density favours smaller charges, lowers a positive defect's levels and raises a negative one's. No value has vibrations or temperature.", "known_errors": "Against 10 measured barriers for electrons, in stacks with stoichiometric interfaces, HSE06 was 1.34 eV off on average (42% of their size), mostly too low. That failed our check, as it did no better between like cases than predicting no change. Against 8 measured barriers for electrons, in stacks with oxidised interfaces, HSE06 was 0.80 eV off on average (25% of their size), mostly too low. That failed our check, as it did no better between like cases than predicting no change. A defect's shift of the barrier had the measured sign in 9 of 9 cases in HSE06, as a median over sites, though 7 of those medians were under 0.1 eV. No formation energy or size of a shift was checked. Where this model's barriers differ from a real gate's, a defect inside the oxide can take another charge there, and its energy differs by about its charge times that. In r²SCAN, doubling the cell's area (at one k-point) lowered the formation energies of charged defects inside the oxide by 0.07 to 0.21 eV in HfO₂ (four cases, averaging 3.5% of their mean size) and by 0.4 to 0.5 eV in SiO₂ (three, 23%). It moved two in amorphous Al₂O₃ by −0.1 and +0.7 eV, the second of which had rebuilt the small cell's glass, and two at an interface by up to 0.06 eV. A harder search, from other random starts, agreed within 0.02 eV in 22 of 23 sampled cases, and lowered one O vacancy in a glass by 1.4 eV (23%). Both used only PET-MAD. Further starts from another learned potential lowered 5 of 50 cases by over 0.1 eV, by a median of 0.4 eV (19%) and up to 4.8, and the method says whether this case had those. No search annealed, so a lower form can still be missed, above all in a glass.", "notes": ["With a free spin HSE06 makes a false magnet of this electrode (0.34 μB on its average atom), so its values here have no spin.", "With a free spin LAK makes a false magnet of this electrode (0.29 μB on its average atom), so its values here have no spin."], "conventions": "A formation energy exchanges atoms with O₂ molecules. Edges and peaks count from the Fermi level, and the near atoms' places from the defect, with z rising through the oxide from interface 1 to 2. The barrier runs from the Fermi level to the oxide's conduction edge. The bands' shift fades towards a far electrode because the two are shorted. The barrier's shift follows that of the bands back to the nearer interface, and a positive one raises the electrode's effective work function. A peak is one in the density of Kohn–Sham states on the oxide's atoms near the defect, between −5 and +2.8 eV, and isn't a charge transition level. An orbital of both spins that lay wholly on those atoms would count as two states.", "formation_energy_eV": {"HSE06": -2.2, "LAK": -2.29, "r²SCAN": -2.53, "PBEsol": -2.52}, "electron_barrier_of_the_clean_interface_eV": {"HSE06": 2.74, "LAK": 2.38, "r²SCAN": 2.26, "PBEsol": 1.93}, "shift_of_that_barrier_eV": {"HSE06": 0.25, "LAK": 0.23, "r²SCAN": 0.22, "PBEsol": 0.2}, "agreement_of_the_functionals": {"formation_energy": "the same sign in all, with a spread of 0.33 eV, or 14% of its mean size", "shift_of_the_barrier": "the same sign in all, with a spread of 0.05 eV, or 22% of its mean size"}, "relaxed_structure": {"r²SCAN": {"bonds_angstrom": {"O249": {"Pt76": 2.0, "Hf90": 2.06, "Hf93": 2.07}}, "largest_move_of_a_host_atom_angstrom": {"within 5 Å": 0.39, "beyond": 0.08}, "near_atoms_angstrom": {"O249": [0.0, 0.0, 0.0], "Pt76": [0.05, 0.24, -1.99], "Hf90": [0.24, -1.89, 0.77], "Hf93": [-1.09, 1.38, 1.09], "O105": [-0.42, -0.73, 2.38], "O97": [0.98, 1.44, 1.88], "O86": [-1.83, -1.99, 0.21], "O81": [-2.69, 0.69, -0.08], "O83": [2.84, 0.08, 0.02], "Pt79": [1.3, -2.29, -1.74], "Hf89": [2.57, 1.91, 0.72], "Pt75": [-1.48, -2.29, -1.86], "O104": [1.97, -1.77, 2.03], "Pt72": [-2.7, 0.25, -2.04], "Pt80": [2.75, 0.1, -2.0], "Pt73": [-1.05, 2.82, -1.8], "O85": [-1.46, 3.22, 0.25]}}}, "other_minima_without_the_electronic_search": {"r²SCAN": [{"eV_higher": 0.27, "bonded_to": "two Hf and one Pt"}, {"eV_higher": 0.54, "bonded_to": "two Hf and one Pt"}]}, "electrons": {"HSE06": {"oxide_edges_nearest_the_defect_in_the_clean_stack_eV": {"valence": -2.94, "conduction": 2.74}, "those_edges_as_the_layer_of_defects_shifts_them_eV": {"valence": -2.77, "conduction": 2.91}, "peaks_that_it_adds_in_that_gap": "none found", "bader_electrons_gained_by_the_electrode": -0.91, "bader_charges": {"O249": -1.18, "Pt76": 0.24, "Hf90": 2.67, "Hf93": 2.75}, "their_changes_from_the_clean_stack": {"Pt76": 0.58, "Hf90": 0.08, "Hf93": 0.06}, "shift_of_the_oxide's_bands_eV_by_distance_from_that_interface": {"5 Å": 0.18, "8 Å": 0.17, "11 Å": 0.14, "14 Å": 0.1, "17 Å": 0.06}}, "LAK": {"oxide_edges_nearest_the_defect_in_the_clean_stack_eV": {"valence": -2.42, "conduction": 2.38}, "those_edges_as_the_layer_of_defects_shifts_them_eV": {"valence": -2.26, "conduction": 2.54}, "peaks_that_it_adds_in_that_gap": "none found", "bader_electrons_gained_by_the_electrode": -0.94, "bader_charges": {"O249": -1.2, "Pt76": 0.24, "Hf90": 2.66, "Hf93": 2.75}, "their_changes_from_the_clean_stack": {"Pt76": 0.58, "Hf90": 0.08, "Hf93": 0.06}, "shift_of_the_oxide's_bands_eV_by_distance_from_that_interface": {"5 Å": 0.16, "8 Å": 0.15, "11 Å": 0.12, "14 Å": 0.09, "17 Å": 0.05}}, "r²SCAN": {"oxide_edges_nearest_the_defect_in_the_clean_stack_eV": {"valence": -2.32, "conduction": 2.26}, "those_edges_as_the_layer_of_defects_shifts_them_eV": {"valence": -2.17, "conduction": 2.41}, "peaks_that_it_adds_in_that_gap": "none found", "bader_electrons_gained_by_the_electrode": -0.9, "bader_charges": {"O249": -1.17, "Pt76": 0.23, "Hf90": 2.62, "Hf93": 2.7}, "their_changes_from_the_clean_stack": {"Pt76": 0.57, "Hf90": 0.08, "Hf93": 0.06}, "spin_on_the_near_atoms_muB": 0.0, "shift_of_the_oxide's_bands_eV_by_distance_from_that_interface": {"5 Å": 0.16, "8 Å": 0.15, "11 Å": 0.12, "14 Å": 0.09, "17 Å": 0.05}}, "PBEsol": {"oxide_edges_nearest_the_defect_in_the_clean_stack_eV": {"valence": -2.05, "conduction": 1.93}, "those_edges_as_the_layer_of_defects_shifts_them_eV": {"valence": -1.91, "conduction": 2.07}, "peaks_that_it_adds_in_that_gap": "none found", "bader_electrons_gained_by_the_electrode": -0.84, "bader_charges": {"O249": -1.11, "Pt76": 0.21, "Hf90": 2.5, "Hf93": 2.58}, "their_changes_from_the_clean_stack": {"Pt76": 0.54, "Hf90": 0.09, "Hf93": 0.07}, "spin_on_the_near_atoms_muB": 0.0, "shift_of_the_oxide's_bands_eV_by_distance_from_that_interface": {"5 Å": 0.14, "8 Å": 0.14, "11 Å": 0.11, "14 Å": 0.08, "17 Å": 0.05}}}, "run_times": ["survey of an interstitial's places with the learned potential PET-MAD (249 atoms): 152 s on 16 vCPUs (AMD EPYC).", "search of the defect's forms with the learned potential PET-MAD (249 atoms): 325 s on 16 vCPUs (AMD EPYC).", "relaxation with r²SCAN, 6 runs (248 to 249 atoms): 144 to 424 s each on 16 vCPUs (AMD EPYC).", "single point with r²SCAN, 4 runs (248 to 249 atoms): 320 to 979 s each on 32 vCPUs (AMD EPYC).", "relaxations with a learned potential, and not DFT (249 atoms): 12 s on one shared H100.", "single point with HSE06, 3 runs (248 to 249 atoms): 97 to 614 s each on one H200.", "single point with LAK (248 atoms): 2,996 s on 32 vCPUs (AMD EPYC).", "single point with LAK, 2 runs (248 to 249 atoms): 588 to 590 s each on 16 vCPUs (AMD EPYC).", "single point with PBEsol, 2 runs (248 to 249 atoms): 451 to 627 s each on 32 vCPUs (AMD EPYC)."]}